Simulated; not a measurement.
{"formula": "C10H12O14Y2", "space_group": "P-1", "property": "orbital make-up of the electronic states", "method": {"name": "r²SCAN+rVV10, with Löwdin's projections of the states", "program": "our DFT code", "known_error": "In our tests on 61 crystals, our DFT code and VASP agreed within 0.05 eV on a centre and 1 point on a share nine times in ten, but another choice of orbitals often changes a share by 10 to 60% of itself, and typically moves a centre by 0.1 eV, or by 0.3 for an early metal's d and 0.7 for a metal's p."}, "notes": ["Our DFT code projects the states on free atoms' orbitals, made orthogonal by Löwdin's method, and our own script averages over energy, so counts and shares are approximate.", "A shell's centre is the mean energy of the middle 80% of its filled states, over all its element's atoms, and its marks are the means around their 10% and 90% points. Its count includes its share of the bonds, so a formally empty shell has one too.", "What a shell has below the lowest energy that is counted, as in the 2s bands of N, O and F, is left out, so its count can be short.", "Energies are from the valence-band top, and states are counted down to −12 eV. A shell may have gaps between its marks, so its centre is a mean and needn't be a level. Weight in a distant band can pull a mark far out, and the centre too.", "The shares of the highest filled and the lowest empty state are means over any states that are degenerate with them. Those within 0.3 eV can differ, since a flatter band nearby can outweigh that state.", "The rest of the states lies in shells that aren't named, such as most elements' outer s, or in no orbital, as between the atoms. Most metals' empty p shells aren't projected on, so their neighbours' counts and shares take in part of that weight.", "The d shell of Y is wide enough to take in part of the neighbours' states, so its weight in the filled states can be too high.", "The remaining notes are on the crystal's structure and ground state.", "The gap in r²SCAN+rVV10 is typically 20 to 30% too narrow, by our tests."], "structure": {"cell": {"a": 6.579, "b": 7.424, "c": 7.952, "alpha": 100.81, "beta": 102.55, "gamma": 100.72}, "sites": [["Y", "2i", 0.0375, 0.1162, 0.2988], ["H", "2i", 0.2061, 0.4861, 0.0632], ["H", "2i", 0.3686, 0.147, 0.0945], ["H", "2i", 0.3563, 0.6356, 0.9636], ["H", "2i", 0.4235, 0.6942, 0.3668], ["H", "2i", 0.4455, 0.4473, 0.7462], ["H", "2i", 0.5154, 0.2186, 0.291], ["C", "2i", 0.1215, 0.5371, 0.5162], ["C", "2i", 0.1485, 0.759, 0.0946], ["C", "2i", 0.2999, 0.6301, 0.0822], ["C", "2i", 0.3394, 0.1603, 0.7321], ["C", "2i", 0.4823, 0.6734, 0.2484], ["O", "2i", 0.0516, 0.7956, 0.9539], ["O", "2i", 0.12, 0.8227, 0.2433], ["O", "2i", 0.2014, 0.7018, 0.6127], ["O", "2i", 0.2029, 0.0919, 0.5814], ["O", "2i", 0.2191, 0.4288, 0.446], ["O", "2i", 0.3143, 0.0873, 0.859], ["O", "2i", 0.3664, 0.1773, 0.2192]], "relaxed_in": "r²SCAN+rVV10", "starting_structure": "a measured one from the Crystallography Open Database"}, "values": {"filled_shells": {"Y 4d": {"electrons_per_atom": 1.1, "centre_eV": -3.78, "lower_mark_eV": -7.3, "upper_mark_eV": -0.8}, "H 1s": {"electrons_per_atom": 0.6, "centre_eV": -4.98, "lower_mark_eV": -9.2, "upper_mark_eV": -2.1}, "C 2p": {"electrons_per_atom": 2.3, "centre_eV": -4.9, "lower_mark_eV": -9.0, "upper_mark_eV": -1.7}, "O 2p": {"electrons_per_atom": 4.7, "centre_eV": -3.07, "lower_mark_eV": -7.0, "upper_mark_eV": -0.6}}, "shares_within_0.3_eV_of_the_valence_band_top_percent": {"O 2p": 84, "C 2p": 8, "Y 4d": 1, "H 1s": 1, "the rest": 5}, "shares_within_0.3_eV_of_the_conduction_band_bottom_percent": {"C 2p": 47, "O 2p": 45, "Y 4d": 4, "the rest": 3}, "shares_of_the_highest_filled_state_percent": {"O 2p": 81, "C 2p": 11, "Y 4d": 1, "the rest": 7}, "shares_of_the_lowest_empty_state_percent": {"C 2p": 47, "O 2p": 45, "Y 4d": 4, "the rest": 3}}, "ground_state": {"method": "r²SCAN+rVV10", "program": "our DFT code", "energy_above_hull_meV_per_atom": 83, "magnetic_order": "none"}, "run_times": {"this_property": ["Our DFT code, r²SCAN+rVV10 single point with density of states (38 atoms, 4×4×4 k-mesh, 576-point k-mesh for the density of states): 76 s on 16 vCPUs (AMD EPYC)."]}}